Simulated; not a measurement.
{"formula": "Sr2PtZn3Sn4", "space_group": "P-4m2", "property": "Bader charges", "method": {"name": "r²SCAN, with Bader's analysis of the density", "program": "our DFT code", "known_error": "In our tests on over 100 crystals, our DFT code's and VASP's mean charges of an element differed by 0.01 e in the median, and by about 0.3 e at most, in perchlorates, where our DFT code's match a calculation with all the electrons."}, "notes": ["Sites are numbered by element in the order of the structure's list, and are given only where an element's atoms differ by 0.05 e or more.", "A Bader charge is not an oxidation state: in a salt it's usually smaller, and in an alloy it also counts how the atoms share the space.", "Our own script averages the atoms' charges, and gives any maximum of the density on a bond between two like atoms of a non-metal or metalloid to those atoms.", "Electrons between the atoms, as in an electride, count as an atom's unless the density has a maximum there.", "The values leave out spin–orbit coupling."], "values": {"mean_charges_e": {"Sr": 1.41, "Pt": -1.24, "Zn": -0.15, "Sn": -0.28}, "charges_of_unlike_sites_e": {"Zn1": 0.0, "Zn2": -0.23, "Sn1": -0.38, "Sn2": -0.38, "Sn3": -0.18}, "mean_basin_volumes_Å3": {"Sr": 20.3, "Pt": 27.8, "Zn": 19.5, "Sn": 28.3}}, "structure": {"cell": {"a": 4.659, "c": 11.07}, "sites": [["Sr", "2g", 0, 0.5, 0.2371], ["Pt", "1a", 0, 0, 0], ["Zn", "1b", 0.5, 0.5, 0], ["Zn", "2g", 0, 0.5, 0.6382], ["Sn", "1c", 0.5, 0.5, 0.5], ["Sn", "1d", 0, 0, 0.5], ["Sn", "2g", 0, 0.5, 0.876]], "relaxed_in": "r²SCAN", "starting_structure": "a calculated one from the Alexandria database"}, "ground_state": {"method": "r²SCAN", "program": "our DFT code", "energy_above_hull_meV_per_atom": 59, "magnetic_order": "none"}, "run_times": {"this_property": ["Our DFT code, r²SCAN single point with Bader charges (10 atoms, 384 k-points): 44 s on 4 vCPUs (AMD EPYC)."]}}